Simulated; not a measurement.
{"formula": "AgCoS2", "space_group": "P6_3/mmc", "property": "spin–orbit splittings at the band edges", "method": {"name": "r²SCAN with spin–orbit coupling", "program": "dft", "known_error": "In our tests on 11 semiconductors with no atom heavier than tellurium, r²SCAN's split-off energies were typically 5% under the measured ones (in Carrier and Wei, arXiv:cond-mat/0403409), while its gaps are usually too narrow, and its spin splittings have had only one test against measurement (Sakano et al., arXiv:1205.3005)."}, "notes": ["The bands, and so the gap, were made self-consistent with spin–orbit coupling, with no atom moved.", "The crystal has an inversion, which with time reversal keeps every level twofold, so no band's spins are split.", "Coordinates of k are in the reciprocal axes of the conventional cell.", "The remaining notes are on the crystal's structure and ground state.", "r²SCAN puts Cu's and Ag's filled d levels too high, so such a compound's gap is typically 0.6 to 1.1 eV too narrow, and can close."], "structure": {"cell": {"a": 3.348, "c": 14.136}, "sites": [["Ag", "2c", "1/3", "2/3", 0.25], ["Co", "2a", 0, 0, 0], ["S", "4f", "1/3", "2/3", 0.0813]], "relaxed_in": "r²SCAN", "starting_structure": "a calculated one from the Alexandria database"}, "values": {"r²SCAN_gap_without_the_coupling_eV": 0.62, "r²SCAN_gap_with_the_coupling_eV": 0.57, "valence_top_at": "Γ", "conduction_bottom_at": "near k = (0.31, 0, 0)", "valence_spin_splitting_meV": 0, "valence_spin_splitting_coefficient_α_eV_Å": 0, "conduction_spin_splitting_meV": 0, "conduction_spin_splitting_coefficient_α_eV_Å": 0}, "ground_state": {"method": "r²SCAN", "program": "dft", "energy_above_hull_meV_per_atom": 0, "magnetic_order": "none"}, "notes_on_the_results": {"notes": ["Without the coupling, neither edge is a threefold level that lies clear of the other bands, so no split-off energy is given."]}, "run_times": {"this_property": ["r²SCAN+SOC single point with band energies (8 atoms, 128 k-points, with a search for the band edges over many further k-points): 8 s on 16 vCPUs (AMD EPYC)."]}}